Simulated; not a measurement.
{"title": "H* + Cl* → HCl(g), at neighbouring atoms of two dimers in one row (Si–H and Ge–Cl) on Si(001)-2×1", "sort": "recombinative desorption", "process": "epitaxy on Si from the vapour, or its doping, pretreatment or contamination", "equation": "H* + Cl* → HCl(g)", "surface": "Si(001)-2×1: rows of dimers, eight to a cell. It is clean but for the reacting site. The site is neighbouring atoms of two dimers in one row (Si and Ge), of which the first bears H and the second Cl. In the equation, * marks a group on the surface.", "series": [{"series": "recombinative desorption, as the reaction changes (crystal: Si; face: (001)-2×1; cover of the other sites: none; site: neighbouring atoms of two dimers in one row; site's atoms: Si and Ge)", "what_changes": "the reaction", "here": "H* + Cl* → HCl(g), at neighbouring atoms of two dimers in one row (Si–H and Ge–Cl)"}, {"series": "recombinative desorption, as the site changes (reaction: H* + Cl* → HCl(g); crystal: Si; face: (001)-2×1; cover of the other sites: none; site's atoms: Si and Ge)", "what_changes": "the site", "here": "at neighbouring atoms of two dimers in one row (Si–H and Ge–Cl)"}, {"series": "recombinative desorption, as the cover of the other sites changes (reaction: H* + Cl* → HCl(g); crystal: Si; face: (001)-2×1; at neighbouring atoms of two dimers in one row (Si–H and Ge–Cl))", "what_changes": "the cover of the other sites", "here": "none"}], "method": {"slab": "The slab has 7 atomic layers, and was built at the bulk's r²SCAN+rVV10 lattice constants. Its lowest two layers are held, as is the underside's ending of H. The top's reconstruction and cover were chosen, and weren't tested against others. For this record DFT relaxed all but the 64 held atoms of the slab's 146 (GeSi₁₁₁H₃₃Cl), in a periodic cell of 15.37 by 15.37 Å at 90° (2.36 nm²) that is 22.5 Å high.", "dft": "Plane-wave PAW DFT in our DFT code, with a cutoff of 510 eV (around which the plane waves fade out), the single k-point (0.25, 0.25), Gaussian smearing of 0.02 eV and a dipole correction. Each gas is one molecule in a box, at the same cutoff. Structures were converged on r²SCAN+rVV10's own forces, to 0.03 eV/Å unless a doubt says otherwise, by our optimiser, in which a learned potential only chooses the next point. Each energy is then a single point with a search for lower electronic states, magnetic ones included. The values in HSE06-D3(BJ), rev-vdW-DF2 and RPBE are such single points on r²SCAN+rVV10's structures, and not those methods' own minima or saddles. RPBE has no dispersion term, so can put a state that dispersion binds, as it does a large adsorbed molecule, far too high.", "search": "Paths were searched with the potential PET-MAD (PET-MAD-S 1.6, learned from r²SCAN without spin), with D3(BJ) added. From 1 choice of reacting atoms it relaxed 80 poses with the bonds half made, tried to climb from 1 of them to saddles, and drove the bonds from 10 other starts, and found 10 paths, repeats included. One of the lowest paths was then tried in DFT. A lower path, or another reaction altogether, may exist.", "zero_point_terms": "They are harmonic, from the vibrations of 9 atoms at and around the reacting bonds, with all the others held. Each is for r²SCAN+rVV10's own states, and needn't suit a method whose value is between others."}, "known_errors": ["This sort of step missed our check against measurements. Against 6 measured barriers to the desorption of H₂ from Si, Ge and diamond, and of HCl and HBr from Ge, with zero-point terms added and the lowest of our mechanisms for each, r²SCAN+rVV10 was off by 0.33 eV on average (15% of their mean size), and too high in 4. On the same structures the error was 0.34 eV (15%) in HSE06-D3(BJ), 0.43 eV (19%) in rev-vdW-DF2, 0.49 eV (21%) in RPBE. Of 8 differences over 0.3 eV between those cases, r²SCAN+rVV10 had the right sign in 8, and was off by 0.63 eV (39%) on average. Most of the references rest on desorption peaks with an assumed prefactor, and are uncertain by about 15%. The largest misses, on diamond, are each for one mechanism. ", "In 94 random steps of this kind, a second search with two to four times the tries found a path more than 0.1 eV lower, or one with no barrier, in 6, where barriers averaged 1.0 eV. Six slower ones hadn't ended, and neither search can find a mechanism that wasn't among its routes.", "On our structures, mostly of non-metals, VASP's single points repeated 133 of r²SCAN+rVV10's barriers to 0.008 eV on average (1% of their mean size), and 159 reaction energies to 0.012 eV (1%). A finer k-mesh moved such values by under 0.01 eV on average (under 1%), and by 0.17 eV at most.", "Energies are electronic ones, extrapolated to no smearing, with no zero-point, thermal or entropy terms and no spin–orbit coupling. They hold for this slab and coverage, and the slab's size wasn't varied for this case."], "doubts": ["Some of these results are doubtful; see the notes after them."], "reacting_bonds": {"site_and_mechanism": "the two groups join and leave", "bonds_to_form": ["H145–Cl146"], "bonds_to_break": ["Si11–H145"], "bonds_free_to_break_or_stay": ["Ge15–Cl146"]}, "outcome": "No saddle was found, and the barrier is unknown. The atoms were dragged into the product's bonding, and fell out of it when they were let go. The path ends -0.27 eV from the products apart, with a force of 2.0 eV/Å, so it may rise well above them.", "values": [{"quantity": "barrier", "definition": "No saddle was found, in r²SCAN+rVV10. The other methods didn't test that.", "eV": null}, {"quantity": "reaction energy", "definition": "The energy of the products apart less that of the surface before the step. It's negative where the step releases energy. The surface after is the lowest of 3 relaxed forms.", "eV": {"r²SCAN+rVV10": 2.15, "HSE06-D3(BJ)": 2.04, "rev-vdW-DF2": 1.68, "RPBE": 1.37}, "agreement": "The slab's 3 methods with dispersion agree on the sign, and span 0.47 eV, or 22% of r²SCAN+rVV10's value. RPBE, without dispersion, has the same sign as r²SCAN+rVV10.", "zero_point_term_to_add_eV": {"r²SCAN+rVV10": -0.08}}], "notes": ["HSE06-D3(BJ)'s values are less sure, since the program warned of the surface before the step and the surface after the step (dispersion reference change)."], "states": {"about": "All of these are r²SCAN+rVV10's, unless a key names another method. An atom's number is its place in the cell, and a bonded neighbour is any atom within about 1.3 times the sum of the covalent radii, which at a saddle can be a mere contact. Energies count from the surface before the step, with any arriving gas far away. Stiff vibrations are the harmonic ones above 1300 cm⁻¹, of the atoms around the reacting bonds alone. Bader's charges are left out where their basins were doubtful, and on a slab with covalent bonds between like atoms, where their signs can mislead. Löwdin's are on another scale, and are too positive by the electrons that their orbitals miss, as their mean shows. Atoms' moments are Hirshfeld's. A slab's gap and edges are those of the whole thin slab at its k-points, surface states and underside included, so they aren't the material's own. Those points omit Γ, so they can overstate even the slab's gap, and serve only to compare states. Where a molecule has no bound empty level, its LUMO is a state of its box. The dipole is the whole cell's, and is positive where its positive end is on top.", "in_order": [{"state": "the surface before the step", "is": "a minimum", "energy_eV": 0.0, "lengths_Å": {"H145–Cl146": 3.92, "Si11–H145": 1.49, "Ge15–Cl146": 2.19}, "stiff_vibrations_per_cm": [2176], "bonded_neighbours_Å": {"Si11": "H145 1.49, Si27 2.35, Si23 2.35, Si12 2.40", "Ge15": "Cl146 2.19, Si31 2.40, Si27 2.40, Si16 2.44", "H145": "Si11 1.49", "Cl146": "Ge15 2.19"}, "loewdin_charges_e": {"Si11": 0.17, "Ge15": 0.27, "H145": -0.03, "Cl146": -0.27, "mean of all atoms": 0.04}, "moments_muB": {"cell": 0.0, "Si16": -0.56, "Si12": 0.56}, "gap_eV": {"r²SCAN+rVV10": 0.61, "HSE06-D3(BJ)": 0.98}, "band_edges_from_the_vacuum_eV": {"r²SCAN+rVV10": {"highest_filled": -5.41, "lowest_empty": -4.8}, "HSE06-D3(BJ)": {"highest_filled": -5.57, "lowest_empty": -4.59}}, "dipole_e_Å": -0.44}, {"state": "the path's start", "is": "a minimum", "energy_eV": 0.0, "lengths_Å": {"H145–Cl146": 3.92, "Si11–H145": 1.49, "Ge15–Cl146": 2.19}}, {"state": "the path's end", "is": "no minimum, but the point to which the atoms were dragged", "energy_eV": 1.88, "lengths_Å": {"H145–Cl146": 1.69, "Si11–H145": 1.99, "Ge15–Cl146": 2.32}}, {"state": "the surface after the step", "is": "a minimum", "bonded_neighbours_Å": {"Si11": "Si27 2.32, Si23 2.33, Si12 2.34", "Ge15": "Si16 2.45, Si31 2.47, Si27 2.47"}, "loewdin_charges_e": {"Si11": 0.24, "Ge15": -0.16, "mean of all atoms": 0.04}, "gap_eV": {"r²SCAN+rVV10": 0.59, "HSE06-D3(BJ)": 0.97}, "band_edges_from_the_vacuum_eV": {"r²SCAN+rVV10": {"highest_filled": -5.33, "lowest_empty": -4.74}, "HSE06-D3(BJ)": {"highest_filled": -5.49, "lowest_empty": -4.53}}, "dipole_e_Å": -0.3}, {"state": "the leaving gas", "is": "a molecule of HCl", "lengths_Å": {"H145–Cl146": 1.28}, "stiff_vibrations_per_cm": [2974], "bonded_neighbours_Å": {"H145": "Cl146 1.28", "Cl146": "H145 1.28"}, "loewdin_charges_e": {"H145": 0.28, "Cl146": -0.19, "mean of all atoms": 0.05}, "homo_lumo_gap_eV": {"r²SCAN+rVV10": 7.77, "HSE06-D3(BJ)": 8.29}}]}, "structures": {"about": "Positions in Å of the reacting groups and the atoms that hold them, with the vacuum along +z. The slab is periodic in its plane, so two bonded atoms may be printed a cell apart. The minima and saddles are r²SCAN+rVV10's.", "the path's start": "Si11 8.37 7.66 15.00; Si12 10.76 7.69 14.94; Ge15 8.45 11.53 14.96; Si16 10.89 11.56 14.96; Si23 7.80 5.71 13.80; Si27 7.77 9.56 13.76; Si31 7.77 13.47 13.74; H145 7.86 7.68 16.40; Cl146 7.59 11.55 16.97", "the surface after the step": "Si11 8.67 7.69 14.52; Si12 10.89 7.69 15.25; Ge15 8.27 11.53 15.41; Si16 10.57 11.53 14.56; Si23 7.79 5.65 13.80; Si27 7.78 9.71 13.81; Si31 7.78 13.35 13.81"}, "notes_on_the_results": {"doubts": ["A further relaxation, which began with an unpaired electron on each lone dangling bond, lowered the surface before the step by 0.22 eV in r²SCAN+rVV10, and the values use that form. The way to it wasn't calculated, and any other state with two such bonds may be too high by about as much."]}, "run_times": ["relaxations with the learned potential PET-MAD and D3(BJ) (146 atoms): 95 s on 8 vCPUs (AMD EPYC).", "r²SCAN+rVV10 relaxation in our DFT code, with the learned potential PET-MAD choosing the steps, 8 runs (144 to 148 atoms): 64 to 783 s each on 16 vCPUs (AMD EPYC, Intel Xeon).", "r²SCAN+rVV10 single point in our DFT code, with a search for lower electronic states, 10 runs (144 to 146 atoms): 116 to 452 s each on 16 vCPUs (AMD EPYC, Intel Xeon).", "search for the step's paths with the learned potential PET-MAD and D3(BJ) (146 atoms): 969 s on 16 vCPUs (AMD EPYC).", "r²SCAN+rVV10 search for saddles and their ends in our DFT code, with the learned potential PET-MAD choosing the steps (146 atoms): 2,942 s on 16 vCPUs (AMD EPYC).", "r²SCAN+rVV10 relaxation of a molecule in our DFT code, with the learned potential PET-MAD choosing the steps (2 atoms): 16 s on 8 vCPUs (AMD EPYC).", "r²SCAN+rVV10 single point of a molecule in our DFT code, with a search for lower electronic states (2 atoms): 27 s on 8 vCPUs (Intel Xeon).", "rev-vdW-DF2 single point of a molecule in our DFT code, with a search for lower electronic states (2 atoms): 10 s on 8 vCPUs (AMD EPYC).", "RPBE single point of a molecule in our DFT code, with a search for lower electronic states (2 atoms): 5 s on 8 vCPUs (AMD EPYC).", "HSE06-D3(BJ) single point of a molecule in our DFT code, with a search for lower electronic states (2 atoms): 18 s on 8 vCPUs (AMD EPYC).", "rev-vdW-DF2 single point in our DFT code, with a search for lower electronic states, 2 runs (144 to 146 atoms): 53 to 106 s each on 16 vCPUs (AMD EPYC).", "RPBE single point in our DFT code, with a search for lower electronic states, 2 runs (144 to 146 atoms): 54 to 297 s each on 16 vCPUs (AMD EPYC, Intel Xeon).", "HSE06-D3(BJ) single point in our DFT code, with a search for lower electronic states (146 atoms): 808 s on 16 vCPUs (Intel Xeon).", "HSE06-D3(BJ) single point in our DFT code, with a search for lower electronic states (144 atoms): 18 s on one H200.", "r²SCAN+rVV10 force constants by finite differences in our DFT code, 2 runs (144 to 146 atoms): 384 to 1,646 s each on 16 vCPUs (AMD EPYC).", "r²SCAN+rVV10 force constants by finite differences in our DFT code (2 atoms): 19 s on 8 vCPUs (AMD EPYC)."]}